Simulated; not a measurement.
{"formula": "CsRb2GeF7", "space_group": "P4/mbm", "property": "spin–orbit splittings at the band edges", "method": {"name": "r²SCAN with spin–orbit coupling", "program": "dft", "known_error": "In our tests on 11 semiconductors with no atom heavier than tellurium, r²SCAN's split-off energies were typically 5% under the measured ones (in Carrier and Wei, arXiv:cond-mat/0403409), while its gaps are usually too narrow, and its spin splittings have had only one test against measurement (Sakano et al., arXiv:1205.3005)."}, "notes": ["The bands, and so the gap, were made self-consistent with spin–orbit coupling, with no atom moved.", "The crystal has an inversion, which with time reversal keeps every level twofold, so no band's spins are split.", "The remaining notes are on the crystal's structure and ground state.", "The gap of a halide in r²SCAN is typically 25 to 35% too narrow, by our tests."], "values": {"r²SCAN_gap_without_the_coupling_eV": 5.46, "r²SCAN_gap_with_the_coupling_eV": 5.46, "valence_top_at": "Γ", "conduction_bottom_at": "Γ", "valence_spin_splitting_meV": 0, "valence_spin_splitting_coefficient_α_eV_Å": 0, "conduction_spin_splitting_meV": 0, "conduction_spin_splitting_coefficient_α_eV_Å": 0}, "structure": {"cell": {"a": 8.144, "c": 5.929}, "sites": [["Cs", "2a", 0, 0, 0], ["Rb", "4h", 0.1924, 0.6924, 0.5], ["Ge", "2d", 0, 0.5, 0], ["F", "2b", 0, 0, 0.5], ["F", "4g", 0.1561, 0.6561, 0], ["F", "8k", 0.3904, 0.8904, 0.2183]], "relaxed_in": "r²SCAN", "starting_structure": "a guess, made by putting other elements into another crystal's structure, and relaxing or resizing it with learned potentials"}, "ground_state": {"method": "r²SCAN", "program": "dft", "energy_above_hull_meV_per_atom": 0, "magnetic_order": "none"}, "notes_on_the_results": {"notes": ["Without the coupling, neither edge is a threefold level that lies clear of the other bands, so no split-off energy is given."]}, "run_times": {"this_property": ["r²SCAN+SOC single point with band energies (22 atoms, 24 k-points, with a search for the band edges over many further k-points): 26 s on 16 vCPUs (Intel Xeon)."]}}